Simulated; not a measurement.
{"formula": "BaAg2Pa2S7", "space_group": "I4/mmm", "property": "band gap", "method": {"name": "HSE06, without phonons or spin–orbit coupling, but for the values that name the coupling", "program": "dft", "known_error": "In our three tests on gaps that end in an empty f level, HSE06 without spin–orbit coupling lay 0 to 1.1 eV above the measured optical gap."}, "notes": ["The change that spin–orbit coupling makes to the gap is from HSE06 made self-consistent with it.", "Coordinates of k are in the reciprocal axes of the conventional cell.", "The remaining notes are on the crystal's structure and ground state.", "Few compounds of Pa have been made, so a missing competing phase is likelier than usual.", "The ground state's two gaps alone don't show whether spin–orbit coupling has inverted the bands."], "values": {"band_gap_eV": 0.94, "gap_type": "indirect", "valence_top_at": "zone-boundary point k = (0.5, 0.5, 0)", "conduction_bottom_at": "zone-boundary point k = (0, 0, 1)", "least_direct_gap_eV": 1.23, "least_direct_gap_at": "zone-boundary point k = (0.5, 0.5, 0)", "band_gap_with_spin_orbit_eV": 0.84, "least_direct_gap_with_spin_orbit_eV": 1.0}, "structure": {"cell": {"a": 5.298, "c": 20.449}, "sites": [["Ag", "4d", 0, 0.5, 0.25], ["Ba", "2a", 0, 0, 0], ["Pa", "4e", 0, 0, 0.3718], ["S", "2b", 0, 0, 0.5], ["S", "4e", 0, 0, 0.2481], ["S", "8g", 0, 0.5, 0.1105]], "relaxed_in": "r²SCAN+rVV10", "starting_structure": "a calculated one from the Alexandria database"}, "ground_state": {"method": "r²SCAN+rVV10", "program": "dft", "energy_above_hull_meV_per_atom": 14, "band_gap_eV": 0.46, "band_gap_with_spin_orbit_eV": 0.25, "magnetic_order": "none"}, "notes_on_the_results": {"notes": ["The remaining notes are on the crystal's structure and ground state.", "The crystal's relaxation began in space group Immm with 12 atoms in the primitive cell, and ended within 0.03 Å of the higher symmetry of space group I4/mmm."]}, "run_times": {"this_property": ["HSE06 single point with band energies, 2 runs (12 atoms): 2.7 min (75 k-points, bands at 6 k-points) and 12 min (32 k-points, bands at 4 k-points) on 16 vCPUs (Intel Xeon).", "HSE06 single point, 2 runs (12 atoms): 52 s (75 k-points) and 6.5 min (32 k-points) on 16 vCPUs (Intel Xeon).", "HSE06+SOC single point (12 atoms, 32 k-points): 63 min on 16 vCPUs (Intel Xeon).", "Together these used 23 vCPU-hours."]}}